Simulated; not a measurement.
{"formula": "HfRhAs", "space_group": "F-43m", "property": "refractive index and optical absorption", "method": {"name": "r²SCAN by independent particles, moved to HSE06's gap, without excitons, local fields, phonons or spin–orbit coupling", "program": "dft", "known_error": "In our tests on 54 crystals with direct gaps over 1.2 eV, it missed the refractive index measured below the gap by 3% on average, while Abbe numbers were about a quarter too high, and absorption near the edge was often only half the measured."}, "notes": ["The onsets share the error of HSE06's gap. In our tests on 13 compounds of Ru, Rh or Os without moments, to which it gave under 2.3 eV, HSE06's gap was always wider than the measured one, by 0.35 eV on average."], "caution": "Some of these results are doubtful; see the notes after them.", "structure": {"cell": {"a": 6.045}, "sites": [["Hf", "4a", 0, 0, 0], ["Rh", "4c", 0.25, 0.25, 0.25], ["As", "4b", 0.5, 0.5, 0.5]], "relaxed_in": "r²SCAN", "starting_structure": "a calculated one from the Alexandria database"}, "values": {"refractive_index_at_long_wavelengths": 3.87, "electronic_permittivity": 15.0, "refractive_index_at_589_nm": 4.33, "abbe_number": null, "onset_of_direct_absorption_at_1_per_μm_eV": 1.04, "onset_above_band_gap_eV": 0.05, "onset_of_direct_absorption_at_10_per_μm_eV": 2.19, "direct_absorption_at_589_nm_per_μm": 9.3, "efficiency_of_an_ideal_solar_cell_0.5_μm_thick_by_direct_absorption_percent": 29.5}, "ground_state": {"method": "r²SCAN", "program": "dft", "energy_above_hull_meV_per_atom": 0, "magnetic_order": "none"}, "notes_on_the_results": {"notes": ["Every transition is moved up by 0.29 eV, which makes the least direct gap 0.99 eV, as in HSE06. That is also its band gap.", "The transition across r²SCAN's least direct gap, at Γ, is allowed: its Kane energy 2|p|²/m is 2.53 eV, as a mean over polarisations. That is summed over the 3 transitions within about 0.03 eV of the lowest.", "Up to 8 eV, the mean ε₂, smoothed by 0.1 eV, has peaks of 27 at 3.3 eV, 22 at 4.0 eV and 18 at 5.5 eV.", "Light of 589 nm lies above the direct gap, so the index there is the real part of a complex one, which we haven't tested and which can change fast with the wavelength. The index rises by 0.6248 from 656 to 486 nm, for an Abbe number of 5.3, which doesn't count, since the crystal absorbs at or near those wavelengths.", "Sunlight (AM1.5G) offers 48.9 mA/cm² above the band gap of 0.99 eV, of which a film 500 nm thick on a mirror, with no reflection at its front, absorbs 46.0. With only the radiative loss of a perfect absorber with that gap, a film's efficiency would be 29.5%.", "The remaining notes are on the crystal's structure and ground state.", "At its size, the gap in r²SCAN is typically 20 to 40% too narrow, by our tests, and can be under half the real one."]}, "run_times": {"this_property": ["HSE06 single point (3 atoms, 7×7×7 k-mesh): 10 s on 16 vCPUs (Intel Xeon).", "r²SCAN single point with independent-particle optics (3 atoms, 8×8×8 k-mesh, 51 bands, k·p interpolation between the k-points): 35 s on 4 vCPUs (Intel Xeon).", "r²SCAN single point with independent-particle optics (3 atoms, 8×8×8 k-mesh, 1 k-point for the optics, 15 empty bands): 12 s on 4 vCPUs (Intel Xeon).", "Together these used 5.8 vCPU-minutes."]}}